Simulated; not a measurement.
{"formula": "PtAg6Au5", "space_group": "C2/m", "property": "orbital make-up of the electronic states", "method": {"name": "r²SCAN, with Löwdin's projections of the states", "program": "our DFT code", "known_error": "In our tests on 61 crystals, our DFT code and VASP agreed within 0.05 eV on a centre and 1 point on a share nine times in ten, but another choice of orbitals often changes a share by 10 to 60% of itself, and typically moves a centre by 0.1 eV, or by 0.3 for an early metal's d and 0.7 for a metal's p."}, "notes": ["Our DFT code projects the states on free atoms' orbitals, made orthogonal by Löwdin's method, and our own script averages over energy, so counts and shares are approximate.", "A shell's centre is the mean energy of the middle 80% of its filled states, over all its element's atoms, and its marks are the means around their 10% and 90% points. Its count includes its share of the bonds, so a formally empty shell has one too.", "Energies are from the Fermi level, and states are counted down to −12 eV. A shell may have gaps between its marks, so its centre is a mean and needn't be a level. Weight in a distant band can pull a mark far out, and the centre too.", "Densities of states are of both spins, and are converged to about 5%, except beside narrow peaks and in dips. Those at the Fermi level are averaged over about 0.1 eV, so beside a steep edge they take in its tail.", "These states are calculated without spin–orbit coupling, which would split Au 5d and Pt 5d."], "caution": "Some of these results are doubtful; see the notes after them.", "values": {"filled_shells": {"Pt 5d": {"electrons_per_atom": 9.3, "centre_eV": -2.49, "lower_mark_eV": -5.4, "upper_mark_eV": -1.1}, "Ag 4d": {"electrons_per_atom": 9.9, "centre_eV": -4.7, "lower_mark_eV": -6.2, "upper_mark_eV": -3.0}, "Au 5d": {"electrons_per_atom": 9.8, "centre_eV": -4.35, "lower_mark_eV": -6.3, "upper_mark_eV": -2.5}}, "states_at_the_fermi_level_per_eV_per_atom": 0.26, "mean_states_per_eV_per_atom_in_ranges_from_the_fermi_level": {"−1.5 to 0 eV": 0.33, "−0.3 to 0 eV": 0.29, "0 to 0.3 eV": 0.25, "0 to 1.5 eV": 0.26}, "shares_at_the_fermi_level_percent": {"Au 5d": 15, "Pt 5d": 12, "Ag 4d": 7, "the rest": 67}, "states_at_the_fermi_level_per_eV_per_atom_of_its_element": {"Pt 5d": 0.38, "Ag 4d": 0.035, "Au 5d": 0.091}}, "structure": {"cell": {"a": 9.68, "b": 8.742, "c": 4.95, "beta": 100.93}, "sites": [["Pt", "2a", 0, 0, 0], ["Ag", "4i", 0.2495, 0, 0.7539], ["Ag", "8j", 0.2486, 0.1653, 0.25], ["Au", "2d", 0, 0.5, 0.5], ["Au", "4g", 0, 0.3304, 0], ["Au", "4h", 0, 0.1646, 0.5]], "relaxed_in": "r²SCAN", "starting_structure": "a calculated one from the Alexandria database"}, "ground_state": {"method": "r²SCAN", "program": "our DFT code", "energy_above_hull_meV_per_atom": 24, "magnetic_order": "none"}, "notes_on_the_results": {"notes": ["Within 1.5 eV of the Fermi level the density of states, per eV and atom and averaged over about 0.1 eV, is highest (0.54) at the lower end of that range. Within 1.5 eV of the Fermi level it is lowest (0.24) at +0.20 eV.", "The rest of the states lies in shells that aren't named, such as most elements' outer s, or in no orbital, as between the atoms. At the Fermi level it is so large that the named shells are a poor description. Most metals' empty p shells aren't projected on, so their neighbours' counts and shares take in part of that weight."]}, "run_times": {"this_property": ["Our DFT code, r²SCAN single point with density of states (12 atoms, 252 k-points, 1,400-point k-mesh for the density of states): 76 s on 16 vCPUs (Intel Xeon)."]}}